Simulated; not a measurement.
{"formula": "GaMoF6", "space_group": "R-3", "property": "relaxed structure and formation energy", "method": {"name": "r²SCAN+U (U = 2.7 eV on Mo)", "program": "dft", "known_error": "On oxides and halides with a U in our tests, it missed measured formation enthalpies by 0.03 eV per atom and volumes by 1% on average. Its competing phases and elements may have used any of our builds. Put on one zero, their energies agreed within 0.13 meV per atom in nine of ten, but about one magnetic run in fifty ended in another state."}, "notes": ["A learned potential took the relaxation's first steps, and DFT finished it. No distortion of lower symmetry was looked for, except any that an order of spins or orbitals brings, so the crystal may be unstable against one.", "The hull is built from a list of measured and predicted phases of these elements, in the same method. Most of those were relaxed by a learned potential and then loosely by DFT, which in a few left the potential's cell as it was.", "The energies of the metals with a U, and of O₂, F₂ and Cl₂, each have a shift that is fitted to measured formation enthalpies.", "In our tests on fluorides of Cr and Co, the method favoured the metal's higher valence by about 0.2 eV per metal atom, which bears on the energy above the hull.", "The formation energy is relative to α-Ga, Mo's fitted energy and F₂'s fitted energy.", "Our list of phases has no other structure of this formula, so none was compared.", "The gap in r²SCAN+U may be too narrow, but a U on Mo or W can also open a gap in a crystal that is really a metal.", "r²SCAN+U can choose the wrong magnetic order, or give one to a crystal that really has none."], "caution": "Some of these results are doubtful; see the notes after them.", "structure": {"cell": {"a": 5.059, "c": 13.78}, "sites": [["Ga", "3a", 0, 0, 0], ["Mo", "3b", 0, 0, 0.5], ["F", "18f", 0.0181, 0.3748, 0.746]], "relaxed_in": "r²SCAN+U (U = 2.7 eV on Mo)", "before_relaxation": {"source": "a calculated one, made by putting other elements into a structure from the Materials Project or the Crystallography Open Database and relaxing it with the learned potential PET-OMat", "space_group": "R-3", "cell": {"a": 5.278, "c": 13.938}, "sites": [["Ga", "3a", 0, 0, 0], ["Mo", "3b", 0, 0, 0.5], ["F", "18f", 0.0167, 0.3925, 0.7462]]}}, "values": {"formation_energy_eV_per_atom": -2.862, "energy_above_hull_meV_per_atom": 0, "band_gap_eV": 4.4, "gap_is_direct": true, "least_direct_gap_eV": 4.4, "density_g_per_cm3": 4.56, "volume_Å3_per_atom": 12.73, "magnetic_order": "ferromagnetic", "kind_of_order_is_decided_in_this_method": false, "net_moment_μB_per_formula_unit": 3.0, "dimensions_of_bonding": 3, "is_polar": false, "nearest_neighbours_Å": {"Ga–F": 1.89, "Mo–F": 2.07}, "neighbours": {"Ga": "6 F at 1.89 Å [GaF₆ octahedron]", "Mo": "6 F at 2.07 Å [MoF₆ octahedron]", "F": "1 Ga at 1.89 Å and 1 Mo at 2.07 Å (Ga–F–Mo 140°)"}, "shortest_distances_of_other_pairs_Å": {"Ga–Mo": 3.72}, "lowest_mixture_of_other_formulas": [{"formula": "GaF3", "space_group": "R-3c", "share_of_atoms": 0.5, "formation_energy_eV_per_atom": -2.918, "structure_is_from": "the Materials Project"}, {"formula": "MoF3", "space_group": "R-3c", "share_of_atoms": 0.5, "formation_energy_eV_per_atom": -2.795, "structure_is_from": "the Materials Project"}], "energy_above_that_mixture_meV_per_atom": -5}, "notes_on_the_results": {"notes": ["Another state ties with parallel spins, which are shown by convention.", "The lowest orders that were compared lie within 1 meV per magnetic atom of each other, so in this method the crystal would order only below about 10 K, if at all, unless other pairs of spins couple more strongly.", "Through its 6 F, Ga shares corners with 6 Mo. Through its 6 F, Mo shares corners with 6 Ga.", "The relaxed crystal is itself among the listed phases, one from Alexandria.", "The magnetic order is undecided, since the lowest states are too close to rank with confidence.", "The gap depends on the order: in r²SCAN+U and on the same k-points, another state, with opposed spins and no net moment, has a gap that is 0.12 eV wider.", "Occupations of the d shells' natural orbitals, out of 1 for each spin, with U = 2.7 eV on Mo: Mo, majority 0.98 × 3, 0.22 × 2 and minority 0.19 × 2, 0.08 × 3.", "The band gap is direct, at the zone-boundary point k = (0, 0.5, 1). Both edges of the gap belong to the majority spin. Here k is in the reciprocal axes of the conventional cell."]}, "run_times": {"relaxation_and_ground_state": ["r²SCAN+U single point, 7 runs (spin-polarised): from 5 s (8 atoms, 108 k-points, light settings) to 17 s (8 atoms, 8×8×8 k-mesh) on 4 vCPUs (AMD EPYC), summing to 55 s.", "r²SCAN+U single point, 3 runs (16 atoms, spin-polarised): from 5 s (54 k-points, light settings) to 22 s (256 k-points) on 16 vCPUs, summing to 32 s.", "r²SCAN+U relaxation (8 atoms, 98 k-points, spin-polarised, 6 steps): 10 s on 4 vCPUs (AMD EPYC).", "r²SCAN+U single point (8 atoms, 98 k-points, light settings): 4 s on 4 vCPUs (AMD EPYC).", "r²SCAN+U single point with band energies, 2 runs (8 atoms, 8×8×8 k-mesh, spin-polarised): 8 s (bands at 90 k-points) and 8 s (bands at 7 k-points) on 16 vCPUs (AMD EPYC).", "Together these used 17 vCPU-minutes."]}}